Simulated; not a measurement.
{"formula": "Sr(NO3)2", "space_group": "Pa-3", "property": "the elastic constants, and the bulk, shear and Young's moduli", "method": {"name": "small strains, starting from the crystal as relaxed in LAK", "program": "VASP 6.6.1", "run_in": "LAK", "as_run": ["VASP strained the relaxed crystal, in LAK."], "in_general": "The cell is strained slightly along each independent direction, its atoms are relaxed, and the elastic constants are read from the stresses, in the ground state's own method and magnetic order. The moduli are Hill's means for a dense polycrystal at 0 K. They say how a perfect crystal gives at first, and nothing of when it yields or breaks. Our DFT code, VASP or ABINIT gives the forces and stresses, and our own scripts fit the constants to them. Outside our DFT code they also relax the atoms, and they correct VASP's stress for its cutoff."}, "notes": ["VASP strained the relaxed crystal, in LAK."], "values": {"bulk_modulus_in_GPa": 36, "shear_modulus_in_GPa": 15, "Young's_modulus_in_GPa": 41}, "structure": {"cell": {"a": 7.748}, "sites": [["Sr", "4a", 0, 0, 0], ["N", "8c", 0.3436, 0.3436, 0.3436], ["O", "24d", 0.0244, 0.7267, 0.7818]], "relaxed_in": "LAK", "starting_structure": "a measured one from the Crystallography Open Database"}, "notes_on_the_results": {"notes": ["Elastic constants in GPa (atoms relaxed under strains of about 1%): C₁₁ = 48.9, C₁₂ = 30.2, C₄₄ = 21.6.", "A polycrystal, by Hill's mean: bulk modulus 36.5 GPa, shear modulus 15.4 GPa, Young's modulus 40.6 GPa, Poisson's ratio 0.31."]}, "run_times": {"this_calculation": ["The learned potential PET-OMat, finite-difference Hessian to precondition DFT's relaxation, 3 runs (36 atoms): 12 to 17 s each on 4 vCPUs (AMD EPYC), summing to 46 s.", "VASP, LAK relaxation in a fixed cell for the elastic constants, 3 runs (36 atoms, 54 k-points): from 24 min (9 steps) to 41 min (12 steps) on 16 vCPUs (AMD EPYC), summing to 1.8 h.", "Together these used 28 vCPU-hours."]}}